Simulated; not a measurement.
{"material": "amorphous Sc₀.₆Mg₀.₄O₁.₃ on 4H-SiC", "family": "amorphous insulators on GaN and silicon carbide", "design": {"channel": "4H-SiC", "host": "Sc", "guest": "Mg", "share": 0.4, "nitrogen": 0}, "what": "one cell of amorphous Sc₀.₆Mg₀.₄O₁.₃", "formula": "Mg20Sc30O65", "method": "Quenched from the melt with the learned potential PET-MAD, which also gave the vibrations, and relaxed with its cell in r²SCAN (our DFT code). The gap with vibrations is from one snapshot, so its difference from the gap at rest is noisy. A gap is at Γ. It passes over one filled level for every 20 anions, and up to as many empty ones that are spread over fewer than ten atoms. The optical permittivity is from r²SCAN in VASP.", "check_against_measurements": {"summary": "Barriers for holes were compared with 18 photoemission values from three groups, mostly of simple oxides on GaN. A change of insulator within one group's values was 0.63 eV off, against 1.03 eV for predicting no change, but among the metal oxides alone it was hardly better than predicting no change. Barriers for electrons failed the same check (1.6 eV off, no better than no change), and oxynitrides, the interface's own dipole and the other properties are unchecked.", "properties": {"barrier for holes": {"bar": "missed, with an error in a change of 0.63 eV, where 0.5 was allowed and predicting no change gives 1.03", "least_change_taken_as_resolved": "0.65 eV"}}, "failed": {"barrier for electrons": "an error in a change of 1.63 eV, against a bar of 0.50 and 1.60 for predicting no change"}}, "known_limit": "Against 12 measured cases on GaN and SiC, ten of this method's conduction edges were within about 0.8 eV, as often high as low. MgO's was about 3 eV too low, and that of an oxide of Al and Ti 1.5 eV too high. So a change in the barrier for electrons between insulators was no better than predicting none.", "caveats": ["By our own rule, a cell is partly crystallised if its cations' strongest Bragg peak is over half a perfect crystal's. Glassy ones have 0.15 to 0.4 of it, and some lie between.", "The hybrid's gaps of these glasses can miss those of real films by about 2 eV either way. Silica's is 9.9 eV against a measured 8.9 (Afanas'ev and Stesmans, 2000), and MgO's barriers on GaN are 2.3 eV for holes and 0.1 for electrons, against a measured 1.2 and 2.8 (Supardan and colleagues, 2019)."], "quench_ps": 14.4, "partly_crystallised": false, "density_g_cm3": 3.429, "optical_permittivity_zz": 3.684, "gap_ev": {"r2scan": 4.406, "hse06": 5.507, "dielectric_dependent_pbe0": 6.456, "dielectric_dependent_pbe0_with_vibrations": 6.192}, "cations": {"Mg": {"anions_around": 4.9, "median_bond_angstrom": 2.044}, "Sc": {"anions_around": 5.733, "median_bond_angstrom": 2.097}}, "largest_force_left_ev_angstrom": 0.029, "structure_from_learned_potential": {"lattice_angstrom": [[11.173, 0.0, 0.0], [0.0, 11.173, 0.0], [0.0, 0.0, 11.173]], "sites_fractional": [["Mg", 0.6435, 0.478, 0.3221], ["O", 0.5868, 0.9888, 0.9459], ["O", 0.842, 0.2377, 0.0462], ["O", 0.6754, 0.1337, 0.7685], ["O", 0.8908, 0.9532, 0.3531], ["O", 0.759, 0.8471, 0.8059], ["Mg", 0.8951, 0.1208, 0.2925], ["Mg", 0.4065, 0.1925, 0.3465], ["O", 0.5911, 0.2303, 0.0524], ["Sc", 0.4571, 0.4315, 0.4971], ["O", 0.7236, 0.3494, 0.8586], ["O", 0.1813, 0.9303, 0.2859], ["Sc", 0.1279, 0.2652, 0.195], ["Sc", 0.1977, 0.9384, 0.8974], ["Sc", 0.2775, 0.9955, 0.1423], ["O", 0.6784, 0.4728, 0.132], ["O", 0.9658, 0.7324, 0.211], ["Sc", 0.6117, 0.9588, 0.7611], ["Sc", 0.245, 0.2382, 0.8865], ["O", 0.6957, 0.8802, 0.1756], ["Sc", 0.6722, 0.2306, 0.4266], ["Mg", 0.6649, 0.4778, 0.6731], ["O", 0.0339, 0.2236, 0.3489], ["O", 0.0067, 0.5113, 0.4125], ["Mg", 0.0837, 0.8522, 0.6559], ["Mg", 0.5429, 0.385, 0.9463], ["O", 0.2114, 0.6492, 0.3329], ["O", 0.8313, 0.1792, 0.5237], ["O", 0.2806, 0.0875, 0.9836], ["O", 0.8344, 0.7374, 0.5053], ["O", 0.4335, 0.2458, 0.8752], ["O", 0.0948, 0.2721, 0.0123], ["Sc", 0.0194, 0.9061, 0.2153], ["O", 0.0909, 0.903, 0.0494], ["Sc", 0.5387, 0.9504, 0.5051], ["Sc", 0.8684, 0.6742, 0.8267], ["O", 0.4364, 0.5174, 0.0291], ["O", 0.8456, 0.7085, 0.0003], ["O", 0.5886, 0.7311, 0.9856], ["Mg", 0.3454, 0.7581, 0.6658], ["Mg", 0.1245, 0.4603, 0.0118], ["O", 0.5301, 0.327, 0.3635], ["Sc", 0.2932, 0.0319, 0.6145], ["O", 0.535, 0.7954, 0.6914], ["O", 0.5242, 0.4868, 0.7886], ["O", 0.781, 0.3771, 0.3727], ["Sc", 0.3366, 0.4914, 0.7529], ["Mg", 0.9126, 0.9394, 0.8213], ["O", 0.152, 0.6321, 0.0523], ["O", 0.7201, 0.6281, 0.738], ["Mg", 0.8237, 0.5897, 0.1385], ["Mg", 0.1641, 0.0903, 0.3848], ["Sc", 0.018, 0.42, 0.7086], ["Sc", 0.7758, 0.8008, 0.3304], ["O", 0.3891, 0.3457, 0.6397], ["Mg", 0.2355, 0.3006, 0.564], ["O", 0.3816, 0.8479, 0.4982], ["O", 0.2645, 0.1604, 0.2372], ["Sc", 0.9414, 0.3316, 0.4552], ["Sc", 0.1863, 0.5608, 0.496], ["Mg", 0.0258, 0.7436, 0.0105], ["O", 0.058, 0.0548, 0.8571], ["Sc", 0.0687, 0.5783, 0.2318], ["O", 0.8578, 0.4331, 0.6121], ["O", 0.6242, 0.5492, 0.5062], ["O", 0.231, 0.4156, 0.8765], ["O", 0.382, 0.5985, 0.5643], ["O", 0.9425, 0.2654, 0.7937], ["O", 0.5462, 0.0854, 0.3942], ["O", 0.4851, 0.561, 0.3127], ["O", 0.9553, 0.9831, 0.6585], ["O", 0.4544, 0.0128, 0.1565], ["O", 0.1502, 0.9693, 0.5186], ["O", 0.1759, 0.475, 0.6512], ["O", 0.3588, 0.6616, 0.8197], ["Sc", 0.9825, 0.12, 0.0064], ["Sc", 0.2207, 0.8196, 0.4245], ["O", 0.6274, 0.3108, 0.6039], ["Sc", 0.7111, 0.1517, 0.9462], ["Sc", 0.5006, 0.6814, 0.447], ["Sc", 0.7319, 0.8577, 0.9994], ["O", 0.961, 0.5162, 0.8502], ["O", 0.7309, 0.1596, 0.2665], ["Sc", 0.5421, 0.608, 0.1288], ["Sc", 0.5498, 0.6639, 0.8207], ["O", 0.4723, 0.0497, 0.6606], ["O", 0.223, 0.1665, 0.7186], ["O", 0.4131, 0.7251, 0.154], ["O", 0.0591, 0.2825, 0.5853], ["O", 0.0131, 0.7898, 0.8235], ["O", 0.1848, 0.4347, 0.1877], ["O", 0.0172, 0.0879, 0.1737], ["O", 0.8365, 0.0112, 0.967], ["Mg", 0.3196, 0.5125, 0.2707], ["Mg", 0.715, 0.2991, 0.1605], ["O", 0.9552, 0.48, 0.1025], ["O", 0.6112, 0.8155, 0.4082], ["Sc", 0.0418, 0.1365, 0.6954], ["O", 0.6948, 0.9506, 0.5919], ["Mg", 0.6138, 0.029, 0.2364], ["O", 0.2899, 0.418, 0.4253], ["Mg", 0.8497, 0.9956, 0.5247], ["Mg", 0.7132, 0.7738, 0.6297], ["Sc", 0.7818, 0.2595, 0.6915], ["Mg", 0.4621, 0.1173, 0.0047], ["O", 0.2468, 0.8965, 0.7309], ["O", 0.7585, 0.6232, 0.3012], ["O", 0.3249, 0.8594, 0.9938], ["O", 0.1607, 0.7251, 0.5646], ["Mg", 0.4881, 0.863, 0.0659], ["Sc", 0.8797, 0.3823, 0.9479], ["O", 0.2987, 0.1559, 0.4799], ["Sc", 0.5021, 0.2237, 0.7107], ["Sc", 0.3186, 0.6744, 0.0068], ["Sc", 0.8298, 0.5677, 0.4639]]}, "structure_after_r2scan": {"lattice_angstrom": [[11.162, -0.052, 0.11], [-0.052, 11.139, -0.074], [0.11, -0.074, 11.198]], "sites_fractional": [["Mg", 0.6394, 0.4783, 0.338], ["O", 0.589, 0.9933, 0.9496], ["O", 0.8381, 0.2588, 0.0358], ["O", 0.6727, 0.1352, 0.7687], ["O", 0.89, 0.9522, 0.3525], ["O", 0.7601, 0.8513, 0.8113], ["Mg", 0.8956, 0.1158, 0.2883], ["Mg", 0.4119, 0.1835, 0.3447], ["O", 0.5907, 0.2397, 0.0543], ["Sc", 0.4583, 0.4271, 0.5055], ["O", 0.7129, 0.3587, 0.8426], ["O", 0.1758, 0.9281, 0.2834], ["Sc", 0.1327, 0.2559, 0.1956], ["Sc", 0.2008, 0.9392, 0.9006], ["Sc", 0.2818, 0.9902, 0.1433], ["O", 0.7011, 0.4799, 0.091], ["O", 0.9567, 0.73, 0.2246], ["Sc", 0.616, 0.9575, 0.7618], ["Sc", 0.2482, 0.2365, 0.8881], ["O", 0.6967, 0.8739, 0.1798], ["Sc", 0.6735, 0.2283, 0.425], ["Mg", 0.6634, 0.4742, 0.6802], ["O", 0.035, 0.214, 0.348], ["O", 0.0087, 0.5067, 0.411], ["Mg", 0.0838, 0.8524, 0.6552], ["Mg", 0.5399, 0.391, 0.9458], ["O", 0.2167, 0.6458, 0.3342], ["O", 0.8293, 0.1791, 0.5182], ["O", 0.2832, 0.0866, 0.9876], ["O", 0.8408, 0.7294, 0.5022], ["O", 0.4347, 0.2471, 0.8789], ["O", 0.1074, 0.2699, 0.0168], ["Sc", 0.0179, 0.9033, 0.2049], ["O", 0.0938, 0.8859, 0.0448], ["Sc", 0.5406, 0.9473, 0.5095], ["Sc", 0.8595, 0.6846, 0.8185], ["O", 0.4389, 0.5209, 0.0387], ["O", 0.8496, 0.7157, 0.9978], ["O", 0.5899, 0.735, 0.9811], ["Mg", 0.3414, 0.7574, 0.667], ["Mg", 0.1231, 0.4535, 0.0175], ["O", 0.5313, 0.3248, 0.3636], ["Sc", 0.2952, 0.0317, 0.615], ["O", 0.5302, 0.7991, 0.69], ["O", 0.5168, 0.491, 0.7888], ["O", 0.7812, 0.3771, 0.3683], ["Sc", 0.3298, 0.4947, 0.7533], ["Mg", 0.9163, 0.943, 0.825], ["O", 0.1569, 0.6287, 0.0547], ["O", 0.7136, 0.6333, 0.7304], ["Mg", 0.8336, 0.6087, 0.1435], ["Mg", 0.1663, 0.0872, 0.3879], ["Sc", 0.0111, 0.4156, 0.7173], ["Sc", 0.7829, 0.7953, 0.3337], ["O", 0.3862, 0.3443, 0.6457], ["Mg", 0.2361, 0.2981, 0.5657], ["O", 0.3823, 0.8443, 0.492], ["O", 0.2678, 0.1553, 0.2399], ["Sc", 0.9452, 0.3255, 0.456], ["Sc", 0.1843, 0.5572, 0.4978], ["Mg", 0.0325, 0.7301, 0.9908], ["O", 0.0619, 0.0551, 0.861], ["Sc", 0.0718, 0.5777, 0.233], ["O", 0.8586, 0.4292, 0.6099], ["O", 0.6178, 0.5461, 0.5092], ["O", 0.2268, 0.4148, 0.876], ["O", 0.3791, 0.5961, 0.5688], ["O", 0.938, 0.2545, 0.7877], ["O", 0.5529, 0.0797, 0.396], ["O", 0.4872, 0.559, 0.3077], ["O", 0.9544, 0.9842, 0.6599], ["O", 0.4581, 0.0165, 0.1606], ["O", 0.1519, 0.9678, 0.5199], ["O", 0.1681, 0.4763, 0.6546], ["O", 0.3544, 0.6646, 0.8249], ["Sc", 0.9765, 0.1421, 0.9972], ["Sc", 0.219, 0.8174, 0.4219], ["O", 0.6242, 0.3084, 0.6004], ["Sc", 0.7088, 0.1579, 0.9444], ["Sc", 0.4912, 0.6795, 0.4445], ["Sc", 0.7345, 0.8627, 0.0006], ["O", 0.9418, 0.5213, 0.8489], ["O", 0.7336, 0.1595, 0.2604], ["Sc", 0.5498, 0.6151, 0.1314], ["Sc", 0.5458, 0.6681, 0.8177], ["O", 0.4737, 0.0488, 0.6601], ["O", 0.2257, 0.1668, 0.7194], ["O", 0.4233, 0.7328, 0.1584], ["O", 0.0601, 0.2788, 0.5836], ["O", 0.0115, 0.789, 0.8149], ["O", 0.1831, 0.4299, 0.193], ["O", 0.0117, 0.0868, 0.1593], ["O", 0.8341, 0.0217, 0.9673], ["Mg", 0.3217, 0.5018, 0.2737], ["Mg", 0.7162, 0.303, 0.1633], ["O", 0.9589, 0.4924, 0.1044], ["O", 0.6194, 0.8021, 0.4276], ["Sc", 0.0448, 0.1346, 0.6965], ["O", 0.6979, 0.9488, 0.594], ["Mg", 0.6185, 0.026, 0.2362], ["O", 0.2919, 0.4158, 0.4301], ["Mg", 0.8521, 0.9969, 0.5255], ["Mg", 0.7005, 0.7652, 0.6074], ["Sc", 0.781, 0.2585, 0.6891], ["Mg", 0.463, 0.1227, 0.0102], ["O", 0.2459, 0.8974, 0.7315], ["O", 0.7499, 0.6166, 0.2995], ["O", 0.3287, 0.8605, 0.9978], ["O", 0.1626, 0.7248, 0.5637], ["Mg", 0.4924, 0.8677, 0.0633], ["Sc", 0.8359, 0.4228, 0.9659], ["O", 0.3029, 0.1534, 0.4802], ["Sc", 0.5023, 0.2232, 0.713], ["Sc", 0.3244, 0.6748, 0.0138], ["Sc", 0.8344, 0.5593, 0.4616]]}, "run_times": ["r²SCAN and HSE06 on the channel's crystal in our DFT code (8 atoms): 8 s on 16 vCPUs (Intel Xeon).", "melt, quench and vibrations of the glass with PET-MAD, 6 runs (115 atoms): 2,374 to 2,617 s each on 4 vCPUs (AMD EPYC).", "r²SCAN relaxation of the glass in our DFT code, 6 runs (115 atoms): 91 to 563 s each on 16 vCPUs (AMD EPYC, Intel Xeon).", "levels of the glass in our DFT code, once with HSE06 and twice with dielectric-dependent PBE0, 6 runs (115 atoms): 310 to 725 s each on 16 vCPUs (AMD EPYC, Intel Xeon).", "melt and quench of the insulator on the channel with PET-MAD, 10 runs (288 atoms): 724 to 2,003 s each on 16 vCPUs (AMD EPYC, Intel Xeon).", "r²SCAN relaxation of the stack in our DFT code, 10 runs (384 atoms): 183 to 628 s each on 16 vCPUs (AMD EPYC, Intel Xeon)."]}